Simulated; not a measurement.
{"formula": "Al2CS", "space_group": "P-4m2", "property": "point defect", "of": {"defect": "S vacancy"}, "method": {"name": "r²SCAN supercell at one k-point, searched from several starting structures in PBEsol, corrected for its size, and set against HSE06's band edges", "program": "VASP 6.6.1, with our DFT code for the band edges and the permittivity, and pydefect 0.10.1 for the correction", "known_error": "Seven anion vacancies' levels were 0.6 eV from measured ones on average; formation energies were 0.5 eV off for Schottky and Frenkel pairs, nearly all in halides, and a like calculation of neutral oxygen vacancies was 0.8 eV off."}, "notes": ["Charges from +2 to 0 were calculated, in a supercell of 64 atoms whose images lie 10.3 Å apart. There, at one mean-value k-point, away from Γ, VASP relaxed seven defect structures with PBEsol, and then, with r²SCAN, the best at each charge that the defect held. A relaxation stops, often at its first step in the second functional, once it is predicted to gain under 4 meV more in the first or 8 meV in the second, and that gain is counted. One that runs out of steps may have up to 50 meV left. The size correction (after Kumagai and Oba) uses a static permittivity of 9.4 to 11.0 by axis.", "Aligned by the mean electrostatic potential, HSE06's valence-band top lies 0.46 eV below r²SCAN's, and its conduction-band bottom 0.08 eV below r²SCAN's, whose gap is 0.80 eV with the supercell's settings. Unless it is said below, a deep level stays put while those edges move, so its depth changes by that edge's shift."], "caution": "Some of these results are doubtful; see the notes after them.", "values": {"host_band_gap_eV": 1.19, "stable_charges": [2, 1, 0], "further_charges_may_be_stable": true, "transition_levels": [{"charges": "+2/+1", "above_valence_band_eV": 0.85, "below_conduction_band_eV": 0.34}, {"charges": "+1/0", "above_valence_band_eV": null, "below_conduction_band_eV": null}], "formation_energy_with_fermi_level_at_valence_band_top_eV": {"+2": -0.14, "+1": 0.71, "0": null}, "formation_energy_with_fermi_level_in_mid_gap_eV": 1.05, "growth_for_these_energies": {"favours_the_defect": "most", "chemical_potentials_from_elements_at_0_K_eV": {"S": -2.27}, "in_equilibrium_with": ["the phases into which the crystal would decompose, in its place", "elemental Al", "solid Al₄C₃ from the Materials Project", "solid Al₄CS₄ from our own calculations"]}, "opposite_growth": {"chemical_potentials_from_elements_at_0_K_eV": {"S": -2.01}, "in_equilibrium_with": ["the phases into which the crystal would decompose, in its place", "elemental C", "solid Al₄C₃ from the Materials Project", "solid Al₄CS₄ from our own calculations"], "adds_to_formation_energy_eV": 0.26}, "unpaired_electrons": {"+2": 0, "+1": 1}, "capture_of_a_carrier": {"charge_before": 1, "captures": "hole", "zero_phonon_line_eV": 0.85, "relaxation_energy_eV": 0.51, "mean_phonon_energy_meV": 43, "huang_rhys_factor": 11.9, "classical_barrier_to_nonradiative_capture_eV": 0.06, "emission_peak_if_radiative_eV": null, "emission_width_at_300_K_eV": null}}, "structure": {"cell": {"a": 3.443, "c": 5.131}, "sites": [["Al", "2g", 0, 0.5, 0.1885], ["C", "1a", 0, 0, 0], ["S", "1c", 0.5, 0.5, 0.5]], "relaxed_in": "r²SCAN", "starting_structure": "a calculated one from the Open Quantum Materials Database"}, "ground_state": {"method": "r²SCAN", "program": "our DFT code", "energy_above_hull_meV_per_atom": 48, "magnetic_order": "none"}, "notes_on_the_results": {"notes": ["The level (+1/0) isn't given: a further electron may well be held like the one before it, but this method can't show how deeply. It isn't known whether the defect can turn negative.", "At a charge of +2, its 4 nearest Al (at first 2.35 Å away) move about 0.25 Å outwards. At a charge of +1, with one unpaired electron, its 4 nearest Al (at first 2.35 Å away) move about 0.05 Å outwards.", "These energies put the crystal 25 meV per atom above its competing phases of other formulas, which is within the functional's error, so it is taken as level with them, which narrows the chemical potentials' range or fixes them.", "At a charge of +1 the defect can capture a hole from the valence-band top, which frees 0.85 eV. The atoms then move, by 1.7 amu^½ Å in mass-weighted distance, and give 0.51 eV to phonons, so the emission peaks at 0.34 eV. Of that relaxation, 0.11 eV is the correction for the cell's size, mostly for the ions' polarisation beyond it. The motion and its forces are only those within the cell. By the forces that set off that motion, the phonons' mean energy is 43 meV, and so the Huang–Rhys factor is 12. That makes the band 0.35 eV wide at half its height in the cold, and 0.42 eV at 300 K. The two states' parabolas cross 0.06 eV up, which is the classical barrier to capture without light. Any error in HSE06's gap passes into these energies. Stiff modes rule the phonons' mean energy, so the Huang–Rhys factor is a lower bound. By these energies so much of what the capture frees goes to phonons that it would hardly give light, so its peak and width are only for information. In our tests in GaN, this method's emission peaks were 0.15 to 0.9 eV too low.", "These further numbers aren't settled. By r²SCAN's own states, at +2, +1 and 0, (+1/0) lies 0.01 eV inside the conduction band.", "These numbers aren't settled, and are only for information. With the Fermi level at the valence-band top, the formation energy came out at 1.85 eV or less at a charge of 0. A bound isn't a run's energy, but that of the next charge with a weakly bound carrier added.", "With the Fermi level less than 0.07 eV above the valence-band top its energy is below zero, so it would form until it had pushed the Fermi level back.", "The remaining notes are on the crystal's structure and ground state.", "The crystal lies 48 meV per atom above another structure of this formula, one from OQMD in space group I-42d.", "At its size, the gap in r²SCAN is typically 20 to 40% too narrow, by our tests, and can be under half the real one."]}, "run_times": {"this_property": ["Our DFT code, r²SCAN single point (4 atoms, 150 k-points): 5 s on 4 vCPUs (Intel Xeon).", "Our DFT code, HSE06 single point with band energies (4 atoms, 256 k-points, bands at 1 k-point): 13 s on 16 vCPUs (Intel Xeon).", "Our DFT code, r²SCAN single point with band energies (4 atoms, 432 k-points, bands at 4 k-points): 8 s on 4 vCPUs (Intel Xeon).", "Our DFT code, r²SCAN DFPT Γ-point phonons, permittivity and Born charges with their ground state (4 atoms, 256 k-points, further k-points of its own for the field's response): 20 s on 4 vCPUs (AMD EPYC).", "pydefect, finite-size charge corrections, 8 runs: 2 s each on 4 vCPUs (AMD EPYC), summing to 16 s.", "Its runs, timed or not, include those on the perfect crystal, and any on an element, but not those behind its hull of competing phases."]}}